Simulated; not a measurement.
{"formula": "La2RhGa7", "space_group": "P-4m2", "property": "plasma frequency and Fermi velocity", "method": {"name": "r²SCAN", "program": "The DFT code and BoltzTraP2 26.3.1", "known_error": "In our tests on 28 metals, its plasma frequencies missed the measured ones by 13% in the median and were mostly too high, most of all in the magnets Fe and FeSn, at 1.7 and 2.6 times the measured."}, "notes": ["BoltzTraP2 interpolated the bands from 1650 irreducible k-points. The sums over the Fermi surface are at 300 K, without spin–orbit coupling. The plasma frequency is Drude's, unscreened. All electrons are taken to have one mean free path λ, which isn't calculated. Correlations that make electrons heavier are left out."], "values": {"plasma_frequency_eV": 3.25, "rms_fermi_velocity_1e5_m_per_s": 4.67, "resistivity_times_mean_free_path_1e-16_ohm_m2": 23.4, "lowest_plasma_frequency_eV": 2.41, "highest_plasma_frequency_eV": 3.6, "resistivity_times_mean_free_path_along_best_axis_1e-16_ohm_m2": 19.4, "resistivity_times_mean_free_path_along_worst_axis_1e-16_ohm_m2": 39.5}, "structure": {"cell": {"a": 4.317, "c": 10.582}, "sites": [["La", "2g", 0, 0.5, 0.2469], ["Rh", "1a", 0, 0, 0], ["Ga", "1b", 0.5, 0.5, 0], ["Ga", "1c", 0.5, 0.5, 0.5], ["Ga", "1d", 0, 0, 0.5], ["Ga", "2g", 0, 0.5, 0.6366], ["Ga", "2g", 0, 0.5, 0.8757]], "relaxed_in": "r²SCAN", "starting_structure": "a calculated one from the Alexandria database"}, "ground_state": {"method": "r²SCAN", "program": "dft", "energy_above_hull_meV_per_atom": 62, "magnetic_order": "none"}, "notes_on_the_results": {"notes": ["The plasma frequency is 3.60 eV in the ab plane and 2.41 along c, with a root mean square of 3.25. On their own k-mesh, these sums have 0.37 states per eV and atom at the Fermi level.", "The resistivity times λ is 19.4 × 10⁻¹⁶ Ω m² in the ab plane and 39.5 along c, with a harmonic mean of 23.4."]}, "run_times": {"this_property": ["r²SCAN single point with band energies (10 atoms, 256 k-points, bands at 50 k-points): 19 s on 4 vCPUs (AMD EPYC).", "r²SCAN single point with band energies, 8 runs (10 atoms, 256 k-points): from 13 s (bands at 115 k-points) to 93 s (bands at 1,650 k-points) on 16 vCPUs (Intel Xeon), summing to 5.9 min.", "BoltzTraP2, band interpolation and Boltzmann transport, 5 runs (10 atoms, 5 bands): from 2 s (50 irreducible k-points) to 18 s (1,650 irreducible k-points) on 4 vCPUs (Intel Xeon), summing to 34 s.", "Together these used 98 vCPU-minutes."]}}